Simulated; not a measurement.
{"formula": "Sr4GeS5", "space_group": "I4", "property": "infrared spectrum", "method": {"name": "r²SCAN+rVV10, from the harmonic vibrations at Γ and the Born charges, with the response to a field in r²SCAN", "program": "dft", "known_error": "In our tests of r²SCAN on 200 measured infrared and Raman lines of 41 crystals, half of the frequencies were within 1.6% and nine in ten within 7%, soft ones worst, but no intensity was compared with a measurement."}, "notes": ["By symmetry, the optical modes are 6B, seen in Raman spectra alone; and 7A + 7E, seen in both Raman and infrared spectra.", "Only a few kinds of bond are examined in naming a mode's motion, so it may also stretch others.", "An imaginary frequency means that in r²SCAN+rVV10 the crystal would distort along that vibration.", "The lines are at their harmonic, transverse frequencies, and a negative one is imaginary. Stability away from Γ wasn't calculated. Intensities are areas, averaged over directions and for a mole of the formula as it's written. A relative one has the largest as 100, and is null where symmetry forbids the line. Brackets give the direction of the field that is absorbed. Only the main shares of the kinetic energy are given.", "The remaining notes are on the crystal's structure and ground state.", "The gap in r²SCAN+rVV10 is typically 20 to 30% too narrow, by our tests."], "caution": "Some of these results are doubtful; see the notes after them.", "structure": {"cell": {"a": 9.37, "c": 5.976}, "sites": [["Sr", "8c", 0.1006, 0.2996, 0], ["Ge", "2a", 0, 0, 0.4682], ["S", "2a", 0, 0, 0.0734], ["S", "8c", 0.0974, 0.2937, 0.4987]], "relaxed_in": "r²SCAN+rVV10", "starting_structure": "a calculated one from the Alexandria database"}, "values": {"infrared_active_lines": 14, "strongest_line_cm-1": null, "as_calculated_for_the_unstable_structure": {"strongest_line_cm-1": null, "its_intensity_km_per_mol": null, "total_intensity_km_per_mol": 4152, "highest_polar_longitudinal_frequency_cm-1": 319, "lines": [{"frequency_cm-1": -36, "symmetry": "E (⊥ c)", "relative_intensity": 100, "raman_active": true, "kinetic_energy": "Ge 66%, S 26%"}, {"frequency_cm-1": 94, "symmetry": "A (∥ c)", "relative_intensity": 4, "raman_active": true, "kinetic_energy": "Ge 50%, Sr 26%, S 24%"}, {"frequency_cm-1": 100, "symmetry": "B", "relative_intensity": null, "raman_active": true, "kinetic_energy": "Sr 86%"}, {"frequency_cm-1": 101, "symmetry": "E (⊥ c)", "relative_intensity": 2, "raman_active": true, "kinetic_energy": "Sr 83%, S 17%"}, {"frequency_cm-1": 113, "symmetry": "A (∥ c)", "relative_intensity": 1, "raman_active": true, "kinetic_energy": "Sr 91%"}, {"frequency_cm-1": 115, "symmetry": "B", "relative_intensity": null, "raman_active": true, "kinetic_energy": "Sr 95%"}, {"frequency_cm-1": 133, "symmetry": "E (⊥ c)", "relative_intensity": 16, "raman_active": true, "kinetic_energy": "Sr 88%"}, {"frequency_cm-1": 140, "symmetry": "A (∥ c)", "relative_intensity": 4, "raman_active": true, "kinetic_energy": "Sr 82%, S 17%"}, {"frequency_cm-1": 141, "symmetry": "B", "relative_intensity": null, "raman_active": true, "kinetic_energy": "Sr 83%, S 17%"}, {"frequency_cm-1": 147, "symmetry": "E (⊥ c)", "relative_intensity": 90, "raman_active": true, "kinetic_energy": "S 55%, Sr 28%, Ge 17%"}, {"frequency_cm-1": 175, "symmetry": "B", "relative_intensity": null, "raman_active": true, "kinetic_energy": "S 83%, Sr 17%"}, {"frequency_cm-1": 188, "symmetry": "A (∥ c)", "relative_intensity": 0, "raman_active": true, "kinetic_energy": "S 84%"}, {"frequency_cm-1": 208, "symmetry": "A (∥ c)", "relative_intensity": 85, "raman_active": true, "kinetic_energy": "S 78%, Sr 21%"}, {"frequency_cm-1": 213, "symmetry": "E (⊥ c)", "relative_intensity": 20, "raman_active": true, "kinetic_energy": "S 85%, Sr 15%"}, {"frequency_cm-1": 220, "symmetry": "B", "relative_intensity": null, "raman_active": true, "kinetic_energy": "S 85%"}, {"frequency_cm-1": 224, "symmetry": "E (⊥ c)", "relative_intensity": 66, "raman_active": true, "kinetic_energy": "S 88%"}, {"frequency_cm-1": 225, "symmetry": "A (∥ c)", "relative_intensity": 0, "raman_active": true, "kinetic_energy": "S 92%"}, {"frequency_cm-1": 239, "symmetry": "E (⊥ c)", "relative_intensity": 16, "raman_active": true, "kinetic_energy": "S 92%"}, {"frequency_cm-1": 243, "symmetry": "B", "relative_intensity": null, "raman_active": true, "kinetic_energy": "S 95%"}, {"frequency_cm-1": 273, "symmetry": "A (∥ c)", "relative_intensity": 31, "raman_active": true, "kinetic_energy": "S 69%, Ge 30%", "motion": "stretches Ge–S"}]}}, "ground_state": {"method": "r²SCAN+rVV10", "program": "dft", "energy_above_hull_meV_per_atom": 69, "magnetic_order": "none"}, "notes_on_the_results": {"notes": ["The mode at 36i cm⁻¹ would give the strongest line if its frequency were real. The second strongest line, at 147 cm⁻¹, is 90% as strong as the strongest, so a small error could make them change places. No line or strength counts as a value, since the structure is unstable.", "The Born charges, as means over directions and each element's atoms, are 2.39 for Sr, 3.03 for Ge and −2.51 for S. A line's dipole needn't follow from the mean Born charges, since their principal values run from 2.14 to 3.47 for Ge and from −3.23 to −1.87 for S."]}, "run_times": {"this_property": ["r²SCAN+rVV10 finite-difference Γ-point phonons with their ground state (10 atoms, 81 k-points): 62 s on 16 vCPUs (Intel Xeon).", "r²SCAN DFPT permittivity and Born charges with their ground state (10 atoms, 81 k-points, further k-points of its own for the field's response): 35 s on 16 vCPUs (AMD EPYC).", "Together these used 26 vCPU-minutes."]}}